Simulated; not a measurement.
{"formula": "Ni2Si", "space_group": "Pmmn", "property": "electric field gradients and quadrupole couplings", "method": {"name": "r²SCAN", "program": "our DFT code", "known_error": "In our tests on 74 crystals, 83 quadrupole couplings of various elements lay typically 10% from the measured ones, and within 25% four times in five, though small ones can be far off."}, "notes": ["The gradients are for atoms at rest. Vzz is the tensor's principal value of largest size. A coupling is the size of eQVzz/h, for the isotope's tabulated quadrupole moment Q (Stone, IAEA, INDC(NDS)-0833, 2021). A site's number counts its element's sites in the structure's order."], "caution": "Some of these results are doubtful; see the notes after them.", "values": {"sites": {"Ni1": {"Vzz_1e21_V_per_m2": -2.1, "asymmetry": 0.39, "Vzz_axis": "along a", "isotope": "61Ni", "quadrupole_coupling_size_MHz": 8.23, "highest_NQR_line_MHz": 4.22}, "Ni2": {"Vzz_1e21_V_per_m2": 2.69, "asymmetry": 0.63, "Vzz_axis": "along c", "isotope": "61Ni", "quadrupole_coupling_size_MHz": 10.6, "highest_NQR_line_MHz": 5.61}, "Si": {"Vzz_1e21_V_per_m2": 4.69, "asymmetry": 0.29}}}, "structure": {"origin_choice": 2, "cell": {"a": 2.699, "b": 3.753, "c": 6.381}, "sites": [["Ni", "2a", 0.25, 0.25, 0.1094], ["Ni", "2b", 0.25, 0.75, 0.5504], ["Si", "2a", 0.25, 0.25, 0.756]], "relaxed_in": "r²SCAN", "starting_structure": "a calculated one from the Alexandria database"}, "ground_state": {"method": "r²SCAN", "program": "our DFT code", "energy_above_hull_meV_per_atom": 51, "magnetic_order": "none"}, "notes_on_the_results": {"notes": ["By Löwdin's projections, Ni1's d orbitals hold 8.91 electrons, and dxy + dx²−y² − (dxz + dyz)/2 − dz² is −0.05, with z along the axis of Vzz; Ni2's d orbitals hold 8.92 electrons, and dxy + dx²−y² − (dxz + dyz)/2 − dz² is +0.02, with z along the axis of Vzz. These counts move charge from anions to cations, so they compare only between sites with like neighbours, and to about 0.03 electron. A positive imbalance makes Vzz more positive, but uneven p orbitals, which aren't counted, often outweigh it.", "The gradient at Ni1 and Ni2 is less sure than the known error says. In our repeats of gradients over 0.3 × 10²¹ V/m² that passed our other checks, our DFT code's and VASP's sizes differed by over a quarter at 17 of 48 sites of Ni and 12 of 44 of Ir, against 4% of all others.", "At Si, a coarser mesh of k-points may change the gradient by up to a quarter, or by 0.04 × 10²¹ V/m² where it is small.", "The remaining notes are on the crystal's structure and ground state.", "The crystal lies 51 meV per atom above another structure of this formula, a measured one (COD 2310985) in space group Pnma."]}, "run_times": {"this_property": ["Our DFT code, r²SCAN single point with electric field gradients (6 atoms, 5,940 k-points): 11 s on 16 vCPUs (AMD EPYC).", "Our DFT code, r²SCAN single point with electric field gradients (6 atoms, 2,688 k-points): 23 s on 4 vCPUs (AMD EPYC).", "Our DFT code, r²SCAN single point (6 atoms, 1,344 k-points): 16 s on 4 vCPUs (AMD EPYC).", "Together these used 5.5 vCPU-minutes."]}}